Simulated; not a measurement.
{"material": "amorphous ScYO₃ on GaAs", "family": "amorphous insulators on silicon, germanium and other cubic channels", "design": {"channel": "GaAs", "host": "Y", "guest": "Sc", "share": 0.5, "nitrogen": 0}, "what": "one cell of amorphous ScYO₃", "formula": "Sc20Y20O60", "method": "Quenched from the melt with the learned potential PET-MAD, which also gave the vibrations, and relaxed with its cell in r²SCAN (our DFT code). The gap with vibrations is from one snapshot, so its difference from the gap at rest is noisy. A gap is at Γ. It passes over one filled level for every 20 anions, and up to as many empty ones that are spread over fewer than ten atoms. The optical permittivity is from r²SCAN in VASP.", "check_against_measurements": {"summary": "This method failed its check, against internal photoemission from one group on 12 channels and photoemission from seven groups on silicon. Between channels, a change in the insulator's conduction edge over the channel's valence edge was 0.68 eV off (root mean square), where 0.5 was allowed and predicting no change gives 0.70. A change of insulator was 0.69 eV off for electrons, against 0.64, and 0.87 for holes, against 0.92. Without silica, both were about twice as far off as predicting no change. Against internal photoemission, the conduction edges of insulators other than silica lay 0.5 eV too low on silicon, on average, and 0.5 eV too high on germanium. Barriers for holes were 0.7 eV too high on average, and Al₂O₃'s and HfO₂'s on silicon 0.9 to 2.3 eV too high. Nine of the alloy channels weren't compared, SiGe among them. The channel's gap, which the barrier for electrons subtracts, is unchecked, as are the density, the permittivity and the bonds.", "properties": {}}, "caveats": ["By our own rule, a cell is partly crystallised if its cations' strongest Bragg peak is over half a perfect crystal's. Glassy ones have 0.15 to 0.4 of it, and some lie between.", "The hybrid's gaps of these glasses can miss those of real films by about 2 eV either way. Silica's is 9.9 eV against a measured 8.9 (Afanas'ev and Stesmans, 2000)."], "quench_ps": 14.1, "partly_crystallised": false, "density_g_cm3": 4.296, "optical_permittivity_zz": 3.947, "gap_ev": {"r2scan": 4.149, "hse06": 5.15, "dielectric_dependent_pbe0": 5.922, "dielectric_dependent_pbe0_with_vibrations": 5.727}, "cations": {"Sc": {"anions_around": 5.6, "median_bond_angstrom": 2.096}, "Y": {"anions_around": 6.35, "median_bond_angstrom": 2.284}}, "largest_force_left_ev_angstrom": 0.026, "structure_from_learned_potential": {"lattice_angstrom": [[11.216, 0.0, 0.0], [0.0, 11.216, 0.0], [0.0, 0.0, 11.216]], "sites_fractional": [["O", 0.1848, 0.4196, 0.9758], ["Sc", 0.2597, 0.1937, 0.6054], ["Sc", 0.3687, 0.4358, 0.4726], ["Sc", 0.608, 0.1228, 0.2151], ["O", 0.1587, 0.8566, 0.438], ["O", 0.6325, 0.0401, 0.5575], ["O", 0.1913, 0.2382, 0.7762], ["Sc", 0.0207, 0.7385, 0.0892], ["Sc", 0.195, 0.2299, 0.9789], ["Y", 0.0322, 0.8935, 0.5912], ["O", 0.3157, 0.828, 0.0139], ["O", 0.9178, 0.3259, 0.3992], ["Sc", 0.4953, 0.9337, 0.6651], ["Y", 0.4941, 0.1655, 0.9367], ["O", 0.3936, 0.8027, 0.754], ["O", 0.0158, 0.4799, 0.7597], ["O", 0.9654, 0.7547, 0.282], ["O", 0.5596, 0.6672, 0.9227], ["Sc", 0.7532, 0.3744, 0.4451], ["O", 0.5657, 0.2542, 0.1051], ["Y", 0.9937, 0.159, 0.4699], ["Sc", 0.7785, 0.8574, 0.7821], ["O", 0.0995, 0.468, 0.3247], ["O", 0.6408, 0.2438, 0.3551], ["O", 0.6415, 0.7996, 0.679], ["Y", 0.2868, 0.6991, 0.6069], ["O", 0.3248, 0.1221, 0.0306], ["Y", 0.129, 0.6668, 0.3541], ["O", 0.7024, 0.7236, 0.4308], ["Sc", 0.7525, 0.6485, 0.5926], ["O", 0.7002, 0.3014, 0.6124], ["O", 0.1921, 0.1847, 0.4361], ["Y", 0.7505, 0.3104, 0.0036], ["O", 0.4394, 0.8097, 0.5151], ["O", 0.2244, 0.6209, 0.7832], ["O", 0.0538, 0.6987, 0.9165], ["O", 0.2215, 0.3868, 0.5832], ["Sc", 0.2344, 0.7769, 0.8652], ["O", 0.6592, 0.553, 0.7076], ["O", 0.5702, 0.0315, 0.7977], ["O", 0.8727, 0.0057, 0.7612], ["Y", 0.7197, 0.1407, 0.727], ["Y", 0.9076, 0.0301, 0.9785], ["O", 0.8131, 0.4781, 0.8893], ["Y", 0.4911, 0.679, 0.3758], ["O", 0.8473, 0.502, 0.5593], ["Sc", 0.683, 0.9098, 0.097], ["O", 0.4473, 0.0992, 0.3245], ["O", 0.6357, 0.2702, 0.8465], ["Sc", 0.5255, 0.671, 0.7537], ["O", 0.8828, 0.6226, 0.0804], ["O", 0.3833, 0.052, 0.5731], ["Y", 0.0413, 0.9541, 0.2782], ["O", 0.9283, 0.3524, 0.0857], ["O", 0.0951, 0.0733, 0.6236], ["O", 0.8655, 0.2412, 0.8335], ["O", 0.4146, 0.8259, 0.2536], ["O", 0.5333, 0.4932, 0.4298], ["O", 0.9934, 0.1379, 0.2732], ["Sc", 0.0044, 0.3129, 0.2363], ["O", 0.0632, 0.1264, 0.9352], ["O", 0.9138, 0.9756, 0.4552], ["O", 0.4145, 0.5431, 0.671], ["O", 0.4342, 0.2872, 0.5705], ["O", 0.7372, 0.4787, 0.3063], ["Sc", 0.2768, 0.1928, 0.2811], ["Y", 0.559, 0.4118, 0.2365], ["Y", 0.2479, 0.4683, 0.1737], ["Y", 0.0416, 0.4416, 0.5233], ["O", 0.8861, 0.7529, 0.6773], ["Sc", 0.7198, 0.6027, 0.9868], ["Y", 0.4608, 0.7137, 0.0863], ["O", 0.7518, 0.0982, 0.0676], ["Sc", 0.5255, 0.1663, 0.4788], ["O", 0.6595, 0.4742, 0.0761], ["Sc", 0.3509, 0.9652, 0.119], ["O", 0.0887, 0.6372, 0.5548], ["O", 0.3109, 0.6096, 0.4285], ["Sc", 0.0421, 0.6551, 0.7367], ["Y", 0.7304, 0.9188, 0.4422], ["O", 0.231, 0.0101, 0.2464], ["Sc", 0.0252, 0.1715, 0.7615], ["O", 0.9641, 0.2812, 0.6252], ["O", 0.5279, 0.9917, 0.0814], ["O", 0.6544, 0.7329, 0.1472], ["O", 0.0089, 0.9147, 0.0943], ["O", 0.362, 0.3533, 0.3068], ["O", 0.1477, 0.8209, 0.7179], ["Y", 0.9963, 0.4924, 0.9663], ["O", 0.7866, 0.8576, 0.9551], ["O", 0.1585, 0.6445, 0.1576], ["O", 0.4061, 0.3231, 0.8447], ["Y", 0.5417, 0.3861, 0.7125], ["Y", 0.7965, 0.6492, 0.2594], ["Sc", 0.8466, 0.3967, 0.7266], ["O", 0.1737, 0.2796, 0.1637], ["Y", 0.3379, 0.9414, 0.4049], ["O", 0.4287, 0.5605, 0.1902], ["O", 0.698, 0.968, 0.2671], ["Y", 0.2552, 0.4291, 0.7808]]}, "structure_after_r2scan": {"lattice_angstrom": [[11.201, -0.149, -0.071], [-0.149, 11.285, -0.163], [-0.071, -0.163, 11.126]], "sites_fractional": [["O", 0.1884, 0.4214, 0.9789], ["Sc", 0.2602, 0.1943, 0.6055], ["Sc", 0.3715, 0.4381, 0.4789], ["Sc", 0.6105, 0.1256, 0.2159], ["O", 0.1578, 0.8513, 0.4381], ["O", 0.6316, 0.0407, 0.5562], ["O", 0.1915, 0.2388, 0.7776], ["Sc", 0.0192, 0.7403, 0.0865], ["Sc", 0.2004, 0.2323, 0.9784], ["Y", 0.0311, 0.8925, 0.5908], ["O", 0.3166, 0.8268, 0.0158], ["O", 0.9185, 0.319, 0.4001], ["Sc", 0.4941, 0.9348, 0.6631], ["Y", 0.4937, 0.1684, 0.9387], ["O", 0.3933, 0.8045, 0.7529], ["O", 0.021, 0.4773, 0.7628], ["O", 0.9622, 0.7516, 0.2775], ["O", 0.5505, 0.6565, 0.9198], ["Sc", 0.7571, 0.3699, 0.4485], ["O", 0.5721, 0.258, 0.1074], ["Y", 0.9939, 0.1549, 0.4684], ["Sc", 0.783, 0.8571, 0.7767], ["O", 0.0985, 0.4624, 0.3266], ["O", 0.6377, 0.2473, 0.3593], ["O", 0.6409, 0.8038, 0.6748], ["Y", 0.2834, 0.7001, 0.6029], ["O", 0.3266, 0.1267, 0.0399], ["Y", 0.1207, 0.6623, 0.3523], ["O", 0.7016, 0.7221, 0.4247], ["Sc", 0.7512, 0.6426, 0.5859], ["O", 0.7002, 0.3017, 0.6178], ["O", 0.1925, 0.1832, 0.4333], ["Y", 0.7529, 0.3139, 0.009], ["O", 0.4361, 0.8118, 0.5136], ["O", 0.2249, 0.622, 0.7786], ["O", 0.057, 0.7001, 0.9138], ["O", 0.222, 0.3839, 0.5853], ["Sc", 0.2358, 0.7777, 0.8628], ["O", 0.6594, 0.5606, 0.7107], ["O", 0.5653, 0.0371, 0.798], ["O", 0.8753, 0.0072, 0.756], ["Y", 0.7185, 0.1409, 0.7291], ["Y", 0.9085, 0.0352, 0.9839], ["O", 0.8136, 0.4736, 0.8892], ["Y", 0.4874, 0.6801, 0.3742], ["O", 0.8501, 0.4978, 0.5667], ["Sc", 0.6823, 0.914, 0.0954], ["O", 0.4461, 0.0984, 0.3215], ["O", 0.6361, 0.2717, 0.85], ["Sc", 0.5235, 0.6743, 0.7494], ["O", 0.879, 0.629, 0.0691], ["O", 0.3837, 0.054, 0.5722], ["Y", 0.0402, 0.9512, 0.2788], ["O", 0.931, 0.3601, 0.0903], ["O", 0.0973, 0.0726, 0.621], ["O", 0.8676, 0.2401, 0.8384], ["O", 0.416, 0.8282, 0.2526], ["O", 0.534, 0.5013, 0.4346], ["O", 0.9926, 0.1327, 0.2689], ["Sc", 0.0064, 0.3085, 0.2373], ["O", 0.0655, 0.1273, 0.9358], ["O", 0.913, 0.9714, 0.4532], ["O", 0.4139, 0.5421, 0.6672], ["O", 0.4359, 0.2892, 0.5723], ["O", 0.7404, 0.478, 0.3164], ["Sc", 0.2779, 0.1905, 0.2768], ["Y", 0.5593, 0.4132, 0.2416], ["Y", 0.2482, 0.4672, 0.1806], ["Y", 0.0443, 0.4366, 0.5245], ["O", 0.8865, 0.7494, 0.6731], ["Sc", 0.7166, 0.5999, 0.9761], ["Y", 0.4593, 0.7117, 0.0854], ["O", 0.7533, 0.1044, 0.0712], ["Sc", 0.5244, 0.166, 0.4808], ["O", 0.6673, 0.4842, 0.0862], ["Sc", 0.3546, 0.9665, 0.1214], ["O", 0.0877, 0.6319, 0.5526], ["O", 0.3068, 0.6052, 0.4238], ["Sc", 0.0401, 0.6529, 0.7343], ["Y", 0.727, 0.9161, 0.4409], ["O", 0.2293, 0.0055, 0.2459], ["Sc", 0.024, 0.168, 0.762], ["O", 0.9632, 0.2757, 0.6267], ["O", 0.5295, 0.9967, 0.0803], ["O", 0.6524, 0.7394, 0.1411], ["O", 0.0039, 0.9143, 0.0935], ["O", 0.3648, 0.3523, 0.309], ["O", 0.1459, 0.8194, 0.7163], ["Y", 0.0017, 0.4951, 0.9698], ["O", 0.7838, 0.8653, 0.9507], ["O", 0.1483, 0.6336, 0.1541], ["O", 0.4066, 0.3268, 0.8489], ["Y", 0.5444, 0.3885, 0.7192], ["Y", 0.7895, 0.6436, 0.2473], ["Sc", 0.8518, 0.3914, 0.7285], ["O", 0.1738, 0.2793, 0.1637], ["Y", 0.3357, 0.9407, 0.4034], ["O", 0.4317, 0.5622, 0.1938], ["O", 0.6977, 0.9743, 0.2682], ["Y", 0.2556, 0.4316, 0.7839]]}, "run_times": ["r²SCAN and HSE06 on the channel's crystal in our DFT code (8 atoms): 46 s on 16 vCPUs (Intel Xeon).", "melt, quench and vibrations of the glass with PET-MAD, 6 runs (100 atoms): 1,968 to 2,043 s each on 4 vCPUs (AMD EPYC).", "r²SCAN relaxation of the glass in our DFT code, 6 runs (100 atoms): 74 to 296 s each on 16 vCPUs (AMD EPYC).", "levels of the glass in our DFT code, once with HSE06 and twice with dielectric-dependent PBE0, 6 runs (100 atoms): 212 to 437 s each on 16 vCPUs (AMD EPYC, Intel Xeon).", "melt and quench of the insulator on the channel with PET-MAD, 10 runs (230 atoms): 537 to 1,473 s each on 16 vCPUs (AMD EPYC, Intel Xeon).", "r²SCAN relaxation of the stack in our DFT code, 10 runs (230 atoms): 190 to 780 s each on 16 vCPUs (AMD EPYC, Intel Xeon)."]}